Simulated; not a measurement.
{"formula": "Ca2PtCu", "space_group": "P2_1/m", "property": "optical response and colour of a metal", "method": {"name": "r²SCAN", "program": "dft", "known_error": "In our tests on 21 metals, its reflectance near 633 nm missed the measured one by 4 percentage points in the median, but by 19 to 28 in copper, TiN and AuAl₂, and in an earlier test by 38 in VN."}, "notes": ["The spectrum is that of independent particles, without local fields or spin–orbit coupling. The free electrons' damping isn't calculated, but taken as 0.1 eV. The transitions between bands are smeared by 0.1 eV, and their lifetimes, which would smooth peaks and dips, are left out.", "A reflectance is a flat surface's at normal incidence, and the colour is that of its mirror reflection in daylight. They and ε are means over polarisations. The film is free-standing and has that mean ε, and the sunlight is AM1.5G. The sphere is far smaller than the wavelength, and a value for a range is a mean over photon energy.", "r²SCAN puts the filled d bands of Cu too high, so any transitions from them begin too low, in a true metal by some tenths of an eV.", "The lowest plasmon is taken as the first energy at which ε₁ rises through zero with an ε₂ under 2, or under 5 if that zero is sharp. The strongest peak of energy loss can lie far higher."], "values": {"unscreened_plasma_energy_of_free_electrons_eV": 3.87, "least_unscreened_plasma_energy_over_polarisations_eV": 2.92, "polarisation_of_plasmon_and_onset": "in the direction in which the crystal conducts best", "lowest_plasmon_eV": 6.98, "interband_onset_eV": null, "reflectance_percent": {"450 nm": 45, "550 nm": 52, "633 nm": 51, "650 nm": 51}, "permittivity_at_633_nm": {"ε1": -2.2, "ε2": 14}, "interband_ε2": {"0.5 eV": 28, "0.75 eV": 21, "1 eV": 21, "1.25 eV": 20, "1.5 eV": 18, "2 eV": 14, "3 eV": 7.6, "5 eV": 4.8}, "plasmonic_quality_−ε1/ε2_at_633_nm": 0.16, "colour_CIELAB": {"L*": 77, "a*": -2, "b*": 5, "C*": 6}, "sunlight_absorbed_by_an_opaque_piece_percent": 46, "daylight_through_a_10_nm_film_percent": 34, "width_of_hyperbolic_range_eV": 0.0, "absorption_of_a_small_sphere_in_water_um2_per_um3": {"400 to 700 nm": 24, "700 to 1350 nm": 8.3}, "mean_interband_ε2_from_800_to_2500_nm": 21}, "structure": {"cell": {"a": 5.711, "b": 4.251, "c": 8.15, "beta": 110.95}, "sites": [["Ca", "2e", 0.2112, 0.25, 0.4339], ["Ca", "2e", 0.2223, 0.25, 0.924], ["Pt", "2e", 0.6267, 0.25, 0.282], ["Cu", "2e", 0.6342, 0.25, 0.7824]], "relaxed_in": "r²SCAN", "starting_structure": "a calculated one from the Open Quantum Materials Database"}, "ground_state": {"method": "r²SCAN", "program": "dft", "energy_above_hull_meV_per_atom": 9, "magnetic_order": "none"}, "notes_on_the_results": {"notes": ["The free electrons' plasma energy is 3.87 eV (4.7 along b, 3.8 at 4° from c and 2.9 nearly perpendicular to the bc plane). The plasmon is given for light polarised in the direction in which the crystal conducts best. With the transitions between bands, the lowest plasmon lies at 6.98 eV, where that polarisation's ε₁ rises through zero and ε₂, with the free electrons' part, is 1.8.", "For light polarised in the direction in which the crystal conducts best, the ε₂ of the transitions between bands is already over 1 at 0.3 eV, the lowest energy that is looked at, so no onset is given. A clear window, in which it stays under 1 just above the plasmon, is looked for only where the plasmon lies under 5 eV.", "At 633 nm, by axis, ε is −9.5 + 16i along b, 1.1 + 14i at 22° from a and 1.6 + 13i at 43° from c. Depending on the polarisation, the reflectance runs from 41 to 64%, a contrast of 23 points.", "The absorption of a small sphere of it in water has no strong, clear peak between 0.5 and 5 eV, but rises to 96 μm² per μm³ by 5 eV. The sphere's plasmon needs ε₁ near −3.5 and a small ε₂.", "From 2.43 eV to 3.84 eV, ε₁ is negative for one polarisation and positive for another, and that is the widest of several such stretches. But to count as hyperbolic it has to be larger in size than ε₂ in both, and no such range is 0.05 eV wide. Within that stretch it comes nearest at 2.72 eV, where ε is −6.8 + 8.2i along b and 2.4 + 7.7i along c."]}, "run_times": {"this_property": ["r²SCAN single point with independent-particle optics (8 atoms, 324 k-points, 83 empty bands): 48 min on 4 vCPUs (AMD EPYC)."]}}